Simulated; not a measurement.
{"formula": "Tm3CuO6", "space_group": "P-1", "property": "band gap", "method": {"name": "HSE06, without phonons or spin–orbit coupling", "program": "our DFT code", "known_error": "In our one test on a compound with trivalent Cu, Ag or Au, the mixed-valent AgO, HSE06's gap was a few tenths of an eV narrower than the measured one, though it often overstates other metals' gaps between d levels."}, "notes": ["If this gap lies between the filled and the empty d levels of Cu, HSE06 may overstate it, since in pyrite it sets such levels over 1 eV farther apart than GW does (Zhang and Jiang, 2021, Front. Chem. 9, 747972).", "HSE06's band edges were sought on its k-mesh, at points where the ground state's bands lie at or near their edges, and where its own levels pointed to a narrower gap. So a place that symmetry doesn't fix is usually taken from those bands, and is only rough.", "Real 4f levels can lie within the gap, and absorb light below it.", "Coordinates of k are in the reciprocal axes of the conventional cell.", "The remaining notes are on the crystal's structure and ground state.", "Tm is calculated as trivalent, with its 4f electrons held in the core, so their moment and levels are left out. Its PAW file is pslibrary's, regenerated with an added f projector that was set by agreement with VASP.", "Tm's empty 4f level may really lie below the conduction band, and narrow the gap."], "values": {"band_gap_eV": 2.15, "gap_type": "indirect", "valence_top_at": "Γ", "conduction_bottom_at": "zone-boundary point k = (0, 0.5, 0)", "least_direct_gap_eV": 2.45, "least_direct_gap_at": "near k = (0.04, 0.48, −0.03)"}, "structure": {"cell": {"a": 3.484, "b": 5.318, "c": 6.755, "alpha": 90.66, "beta": 102.31, "gamma": 91.73}, "sites": [["Tm", "1a", 0, 0, 0], ["Tm", "2i", 0.3904, 0.4663, 0.7313], ["Cu", "1b", 0, 0, 0.5], ["O", "2i", 0.1258, 0.8078, 0.2982], ["O", "2i", 0.1543, 0.2984, 0.3913], ["O", "2i", 0.4768, 0.7423, 0.9755]], "relaxed_in": "r²SCAN", "starting_structure": "a calculated one from the Open Quantum Materials Database"}, "ground_state": {"method": "r²SCAN", "program": "our DFT code", "energy_above_hull_meV_per_atom": 20, "band_gap_eV": 1.03, "magnetic_order_without_4f_moments": "none"}, "notes_on_the_results": {"notes": ["In hindsight, the test on AgO probably shows no error of HSE06's."]}, "run_times": {"this_property": ["Our DFT code, HSE06 single point with band energies (10 atoms, 128 k-points, bands at 3 k-points): 4.8 min on 16 vCPUs (Intel Xeon)."]}}